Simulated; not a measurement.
{"material": "amorphous Hf₇₀Al₂₂Zr₈ oxide", "nominal_atomic_percent": {"Al": 7.61, "Hf": 24.22, "O": 65.4, "Zr": 2.77}, "how_its_cells_were_made": "The learned potential PET-MAD-S 1.6 cooled 6 melts of about 100 atoms (starting temperature 4000 to 4500 K) at 88 to 270 K/ps, with its pressure corrected to DFT's, to 45% of their starting temperature, and then to 300 K in a few ps. VASP, in r²SCAN+rVV10 without spin, then relaxed each glass's atoms and volume at 0 K. Springs kept the hot anions from pairing. So fast a quench leaves more disorder than a real glass has, and the composition may really crystallise or unmix.", "cell": "Number 6 of 6. One cell's values scatter about the glass's.", "atoms_in_the_cell": {"Al": 8, "Hf": 24, "O": 66, "Zr": 3}, "structure": {"method": "A learned potential's quench, last relaxed in r²SCAN+rVV10 by our DFT code.", "cubic_cell_side_angstrom": 10.688, "positions_angstrom": {"Al": [[3.76, 9.83, 0.33], [5.74, 5.57, 4.5], [8.78, 8.97, 2.78], [5.56, 6.18, 7.28], [0.38, 3.86, 4.82], [3.7, 6.48, 9.2], [4.99, 0.56, 5.88], [2.77, 2.49, 4.19]], "Hf": [[1.02, 8.35, 2.93], [10.65, 9.48, 10.27], [8.47, 0.43, 5.52], [1.02, 0.04, 5.42], [7.96, 1.98, 0.11], [1.78, 4.45, 7.53], [10.2, 4.26, 10.03], [2.72, 5.98, 4.61], [3.73, 9.67, 3.85], [7.34, 9.49, 0.01], [6.45, 8.53, 5.11], [1.61, 6.18, 0.58], [8.65, 7.26, 8.39], [5.39, 1.48, 2.25], [4.67, 2.43, 8.52], [7.17, 3.26, 6.02], [9.21, 6.16, 4.48], [5.56, 9.23, 8.01], [2.31, 0.12, 8.35], [10.37, 1.88, 7.8], [2.76, 2.56, 0.62], [0.64, 7.88, 6.68], [8.0, 3.46, 3.01], [4.52, 7.02, 2.01]], "O": [[1.73, 10.28, 3.36], [3.62, 6.8, 0.22], [3.64, 2.62, 2.65], [8.89, 0.08, 10.48], [4.44, 0.34, 7.75], [7.51, 8.37, 1.71], [9.76, 5.56, 8.65], [4.37, 3.57, 10.54], [5.28, 9.44, 10.11], [4.6, 6.05, 5.77], [9.75, 7.51, 3.0], [2.41, 9.56, 9.92], [2.62, 8.02, 4.34], [9.22, 2.28, 1.82], [6.4, 4.01, 4.24], [5.08, 5.41, 8.85], [2.22, 6.52, 2.48], [6.56, 3.02, 1.59], [1.9, 9.46, 6.84], [6.82, 4.95, 6.9], [10.09, 9.85, 2.0], [9.4, 7.06, 6.36], [9.05, 8.14, 10.43], [5.28, 8.22, 3.52], [4.61, 9.39, 5.74], [10.28, 5.88, 0.63], [6.51, 2.62, 9.45], [3.54, 3.7, 7.61], [6.1, 6.0, 1.26], [1.53, 1.37, 6.91], [10.03, 0.02, 6.71], [7.65, 1.88, 4.32], [1.46, 4.14, 0.68], [5.55, 2.19, 6.48], [8.52, 2.05, 6.85], [7.15, 6.67, 4.56], [3.2, 0.91, 5.0], [8.42, 5.37, 2.68], [1.86, 6.31, 6.53], [6.76, 0.49, 1.07], [2.45, 3.99, 5.1], [6.7, 10.35, 6.34], [6.62, 7.63, 6.99], [7.45, 9.15, 8.72], [5.35, 0.37, 3.89], [4.06, 0.75, 1.0], [1.31, 1.2, 0.94], [9.18, 4.08, 4.7], [3.08, 1.65, 9.47], [2.05, 5.84, 9.17], [0.92, 3.29, 8.91], [0.44, 0.37, 9.07], [0.22, 3.56, 6.53], [0.95, 8.15, 0.86], [1.01, 2.49, 3.77], [4.37, 5.59, 3.37], [8.21, 4.26, 0.19], [0.26, 8.78, 4.92], [10.52, 8.34, 8.49], [9.33, 2.48, 9.45], [7.38, 6.39, 9.75], [0.54, 5.61, 4.37], [10.08, 0.62, 4.3], [4.34, 7.65, 8.08], [3.63, 8.96, 1.86], [8.04, 9.44, 4.28]], "Zr": [[0.07, 1.09, 2.42], [8.34, 6.48, 0.93], [6.16, 4.62, 10.42]]}}, "density": {"method": "The volume that VASP's r²SCAN+rVV10 gave after the learned potential's quench.", "known_error": "It was 4% from the measured density (root mean square) in 45 oxide glasses and dense films.", "g_per_cm3": 7.93}, "thermal_conductivity": {"method": "Calculated by the harmonic theory of Allen and Feldman, in r²SCAN+rVV10 without spin, by our plane-wave PAW DFT code. That relaxed the cell's atoms again at its volume, to 0.003 eV/Å, and found its force constants by perturbation theory, at 500 eV and Γ. They were interpolated to 4×4×4 wavevectors, with the long-ranged forces of the Born charges. A mode's diffusivity sums its couplings to the others by the heat flux, and we gave that sum's delta function a Gaussian's standard deviation of 1.2 meV, which is four spacings of the lower half of the modes. The modes have Bose–Einstein statistics, and the structure is frozen at every temperature. Anharmonicity, the long free paths of sound waves, any electrons' heat and a film's interfaces are left out.", "known_error": "It usually reads low, and it failed its check on films. For about 55 bulk oxide glasses at room temperature, it gave a median 0.8 of the measured value, and 0.65 to 1.1 for eight in ten. About a quarter of those were measured as diffusivities, which we multiplied by our own heat capacities. For 19 oxide and nitride films the median was 0.8 too, but that range was 0.5 to 1.6, and it predicted the changes between one laboratory's films no better than assuming none. In–Zn and In–Ga–Zn oxides read 0.45 to 0.75, and no oxide of Hf or Zr could be checked. Other temperatures are nearly unchecked, and the cold values can be much lower still, as Si₃N₄'s was at 100 K.", "at_300_k_w_per_m_k": 0.824, "along_x_y_and_z_at_300_k_w_per_m_k": [0.842, 0.783, 0.848], "by_temperature_w_per_m_k": {"100 K": 0.384, "150 K": 0.541, "200 K": 0.664, "250 K": 0.756, "300 K": 0.824, "400 K": 0.911, "500 K": 0.96, "600 K": 0.99}}, "dielectric_response": {"method": "Perturbation theory in r²SCAN+rVV10 by our DFT code, on a shifted 2×2×2 mesh, with the ions' part from the harmonic modes at Γ. One soft mode can dominate that part in a cell.", "known_error": "These weren't themselves checked against measurements. In 356 oxide cells both constants were a median 2% above those of a method in VASP, whose static constant erred by about 25% against measured oxides. That one was 1.6 to 1.8 times too high for five of nine films with much La or Zr, and only 0.4 to 0.6 of the four highest measured constants, those of Nb₂O₅, SrTa₂O₆, LaLuO₃ and a bismuth borate.", "electronic_dielectric_constant": 4.09, "static_dielectric_constant": 16.3, "mean_born_charges_e": {"Al": 2.99, "Hf": 4.87, "O": -2.37, "Zr": 5.15}}, "notes_on_the_results": {"remarks": ["1 of the 6 melts showed Bragg peaks at first, and ended amorphous only when cooled again, faster."]}, "run_times": ["r²SCAN+rVV10 relaxation, perturbation theory with a field and Allen–Feldman sums in our DFT code (101 atoms): 738 s on 16 vCPUs (AMD EPYC)."]}